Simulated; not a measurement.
{"material": "amorphous SiO₂/largely crystalline HfO₂ with an oxide layer of 50% La and 50% Pa", "family": "dipole layers between amorphous silica and largely crystalline hafnia", "design": {"dopant": "La", "codopant": "Pa", "share": 50}, "added_cations_1e14_per_cm2": {"La": 3.63, "Pa": 3.63}, "method": "Learned potentials made this structure. NEP89 quenched the two films, and PET-MAD relaxed them, and then, with every mass set to 25 u, melted the middle of the stack at 5000 K, held it at 3200 K for 4.5 ps, cooled it to 1400 K in 9 ps and then to 100 K, and relaxed it. r²SCAN at 500 eV (PAW, Γ point, dipole correction) then relaxed it for up to 12 steps, towards 0.12 eV/Å. Atoms tagged 0 stayed where the potentials put them, and those tagged 2 moved as one body. The undoped stacks' and crystalline oxides' values were calculated beforehand in the DFT code, with the same PAW files. A threshold shift is the vacuum step of a blank, which is the same stack with a layer of HfO₂, less this stack's.", "check_against_measurements": "This method missed its check: for six elements, differences between mean shifts were 0.32 V off, where 0.25 was allowed and predicting no change gives 0.44. That supports a large change's direction, and not its size. The other quantities are unchecked. No measured shift was compared for Pa.", "limits": "There is no silicon channel, gate metal or fixed charge, and the layer was put at the interface by hand. The potentials have no explicit long-range electrostatics. PET-MAD's energies favour large dipoles more than r²SCAN's do, so it probably exaggerates differences between layers. The slab's free faces can set its gap. The melt's height is fixed by an assumed volume for each oxide, which the added thickness mostly repeats.", "note": "This is one small glass. Its step scatters from glass to glass by 0.6 to 1.2 V, depending on the layer, so only the mean of many is a prediction. A state's shares are as the DFT code divides it among the atoms, and another division would give other shares.", "zero_of_the_shifts": "The blank only adds HfO₂ to HfO₂, which should shift nothing, yet its vacuum step lies 0.26 ± 0.05 V from that of the stack with no layer, for an unknown cause. So the zero of these shifts is unsure by about that much, and those from the blank were mostly more negative than the measured ones.", "threshold_shift_of_all_cells_V": {"mean": -0.387, "standard_error": 0.07, "cells": 128, "mean_from_the_stack_with_no_layer": -0.122}, "r2SCAN": {"vacuum_step_hafnia_less_silica_eV": -0.366, "slab_gap_eV": 2.819, "highest_filled_state_shares": {"O": 0.95, "Si": 0.0, "Hf": 0.05, "La": 0.0, "Pa": 0.0}, "lowest_empty_state_shares": {"O": 0.13, "Si": 0.0, "Hf": 0.0, "La": 0.01, "Pa": 0.85}, "threshold_shift_V": -1.425, "largest_force_left_eV_per_angstrom": 0.074, "dopants": {"La": {"effective_coordination_number": 5.37, "oxygen_bond_angstrom": 2.433, "share_of_its_oxygens_on_Si": 0.38, "share_of_its_oxygens_on_Hf": 0.67}, "Pa": {"effective_coordination_number": 4.47, "oxygen_bond_angstrom": 2.126, "share_of_its_oxygens_on_Si": 0.18, "share_of_its_oxygens_on_Hf": 0.65}}, "Si_O_Si_bridges": 42, "oxygens_on_one_Si": 11, "O_O_bonds": 0}, "structure_from_the_learned_potentials": {"cell_angstrom": [10.5, 10.5, 30.0], "elements": "O O Si O Si O Si O O O O Si O Si O O Si O O O O O O Si O O O O Si O O O Si Si Si O O Si O O Si O Si O O Si Si O O Si O Si Si O Si Si O O O O O O O O O O O Si O O Si Si Hf O O Hf O Hf Hf O O O O O O Hf O Hf O O O O O Hf Hf O Hf Hf O O Hf Hf O O Hf Hf Hf O O Hf O Hf O O O O O O Hf Hf O O O Hf O Hf O O O O O O O O O O O O Hf O O O Hf Hf O La O O O O La O O O O O La O Pa Pa La O Pa O Pa O O O", "tags": "111000110001001010101111110011110111101001001100010100001011100110110101222222112212222211212222122111211211212111222212121211211121111121121121111111111111111111111111", "positions_angstrom": [[6.744, 2.553, 10.375], [3.409, 6.118, 9.969], [0.846, 6.093, 11.022], [10.055, 2.446, 9.115], [4.059, 4.326, 6.165], [10.076, 6.903, 7.957], [7.874, 7.037, 14.067], [7.56, 6.791, 12.475], [9.13, 8.247, 6.078], [6.52, 6.773, 7.92], [8.006, 0.011, 6.01], [4.139, 10.211, 11.57], [5.602, 4.932, 6.099], [1.937, 6.441, 5.857], [1.151, 7.276, 9.923], [5.473, 0.71, 6.748], [4.4, 7.116, 10.937], [7.048, 4.171, 8.152], [6.931, 5.992, 14.887], [9.766, 10.467, 7.863], [8.931, 0.523, 10.402], [5.539, 7.819, 9.989], [3.261, 0.076, 12.824], [3.001, 1.733, 9.575], [5.389, 4.816, 9.815], [9.798, 6.287, 11.426], [3.003, 5.303, 5.319], [2.064, 6.485, 7.482], [9.228, 1.19, 11.835], [3.159, 10.02, 15.417], [3.497, 3.249, 9.833], [5.295, 2.758, 12.564], [3.913, 1.186, 6.592], [8.254, 6.456, 11.068], [6.788, 4.061, 9.738], [1.115, 1.441, 14.5], [1.548, 6.275, 12.47], [9.46, 9.825, 6.373], [7.822, 4.971, 10.567], [7.665, 1.368, 8.205], [1.809, 9.397, 6.115], [8.066, 7.618, 9.931], [6.841, 5.403, 7.097], [6.835, 9.361, 8.124], [10.05, 0.188, 12.757], [0.418, 2.962, 10.389], [6.793, 7.977, 8.979], [0.389, 10.054, 5.589], [3.007, 0.001, 5.882], [10.364, 0.441, 14.377], [3.948, 2.685, 5.873], [3.884, 4.712, 9.251], [1.074, 7.456, 8.318], [0.328, 6.162, 5.552], [9.141, 1.09, 8.879], [9.542, 6.713, 6.43], [9.005, 1.177, 14.876], [3.537, 4.511, 7.646], [3.732, 8.581, 11.425], [3.756, 0.499, 10.226], [0.904, 4.513, 10.443], [3.166, 1.264, 8.037], [1.465, 8.93, 7.677], [9.972, 2.643, 11.705], [5.724, 0.231, 11.643], [2.218, 7.992, 5.353], [7.902, 7.665, 16.862], [6.187, 1.791, 11.72], [8.254, 5.712, 6.317], [1.568, 1.83, 10.33], [6.946, 0.243, 7.254], [7.529, 1.588, 14.365], [9.807, 8.862, 24.243], [2.803, 2.365, 22.675], [8.052, 4.769, 24.67], [8.055, 0.955, 23.155], [9.801, 2.367, 22.672], [4.554, 0.955, 23.158], [6.437, 6.13, 17.028], [2.906, 6.991, 18.248], [2.803, 7.613, 22.658], [1.055, 10.007, 24.675], [8.468, 8.481, 19.81], [8.058, 10.011, 24.676], [9.805, 5.085, 22.856], [6.305, 8.864, 24.247], [6.303, 10.34, 22.866], [1.056, 6.2, 23.138], [6.244, 1.66, 19.213], [9.942, 6.044, 18.655], [4.551, 10.01, 24.681], [2.196, 4.065, 17.559], [9.81, 7.613, 22.656], [2.805, 3.618, 24.256], [6.304, 3.621, 24.251], [8.052, 2.325, 24.627], [2.749, 2.637, 20.564], [9.803, 3.619, 24.254], [9.806, 10.339, 22.86], [0.931, 3.448, 19.975], [7.97, 10.372, 19.39], [3.451, 8.784, 16.985], [4.556, 2.323, 24.632], [8.254, 3.665, 20.904], [6.469, 7.56, 20.504], [1.055, 0.954, 23.154], [9.792, 2.218, 20.509], [2.851, 1.35, 18.963], [1.054, 7.564, 24.614], [9.841, 7.023, 20.376], [1.055, 4.763, 24.672], [1.331, 10.295, 19.405], [2.465, 4.731, 14.683], [4.292, 1.261, 21.112], [6.305, 5.086, 22.85], [8.057, 7.571, 24.609], [6.3, 2.366, 22.671], [2.806, 5.083, 22.858], [2.739, 7.336, 20.296], [8.055, 6.204, 23.136], [9.461, 6.708, 14.406], [4.556, 4.767, 24.672], [7.984, 6.293, 21.038], [2.804, 8.862, 24.246], [7.553, 8.585, 14.389], [2.871, 5.669, 16.584], [1.05, 2.32, 24.628], [0.753, 5.953, 16.293], [2.728, 7.494, 15.574], [4.078, 2.437, 15.823], [6.307, 7.616, 22.657], [4.374, 3.823, 20.193], [3.269, 9.259, 19.777], [0.799, 8.451, 19.933], [4.551, 6.716, 21.0], [1.151, 1.139, 21.048], [4.558, 7.57, 24.609], [4.73, 6.32, 12.277], [4.681, 0.243, 19.477], [2.804, 10.338, 22.862], [8.166, 1.014, 21.042], [1.17, 6.226, 21.011], [4.555, 6.202, 23.137], [6.742, 9.265, 16.09], [1.627, 9.697, 17.515], [6.116, 2.252, 16.897], [4.724, 10.444, 17.451], [0.192, 9.477, 14.956], [9.094, 2.886, 18.673], [10.009, 3.862, 15.466], [10.165, 7.923, 16.764], [6.047, 6.671, 18.871], [7.719, 1.519, 12.602], [6.477, 0.534, 14.972], [4.784, 5.211, 16.254], [9.938, 0.436, 19.261], [2.256, 8.761, 13.647], [7.052, 3.041, 14.792], [6.435, 3.671, 20.248], [0.456, 5.068, 14.274], [5.091, 4.656, 13.863], [5.302, 7.945, 16.529], [2.422, 1.417, 16.289], [0.671, 1.926, 17.223], [0.1, 3.971, 17.815], [6.715, 4.281, 18.073], [6.138, 9.495, 20.022], [7.628, 10.462, 17.425]]}, "structure_after_r2SCAN": {"cell_angstrom": [10.5, 10.5, 30.0], "elements": "O O Si O Si O Si O O O O Si O Si O O Si O O O O O O Si O O O O Si O O O Si Si Si O O Si O O Si O Si O O Si Si O O Si O Si Si O Si Si O O O O O O O O O O O Si O O Si Si Hf O O Hf O Hf Hf O O O O O O Hf O Hf O O O O O Hf Hf O Hf Hf O O Hf Hf O O Hf Hf Hf O O Hf O Hf O O O O O O Hf Hf O O O Hf O Hf O O O O O O O O O O O O Hf O O O Hf Hf O La O O O O La O O O O O La O Pa Pa La O Pa O Pa O O O", "tags": "111000110001001010101111110011110111101001001100010100001011100110110101222222112212222211212222122111211211212111222212121211211121111121121121111111111111111111111111", "positions_angstrom": [[6.811, 2.58, 10.363], [3.423, 6.12, 9.976], [0.886, 6.088, 10.966], [10.055, 2.446, 9.115], [4.059, 4.326, 6.165], [10.076, 6.903, 7.957], [7.991, 7.122, 14.03], [7.619, 6.816, 12.459], [9.13, 8.247, 6.078], [6.52, 6.773, 7.92], [8.006, 0.011, 6.01], [4.262, 10.218, 11.551], [5.602, 4.932, 6.099], [1.937, 6.441, 5.857], [1.187, 7.306, 9.912], [5.473, 0.71, 6.748], [4.426, 7.111, 10.959], [7.048, 4.171, 8.152], [7.048, 6.144, 14.926], [9.766, 10.467, 7.863], [8.991, 0.529, 10.413], [5.538, 7.816, 9.979], [3.484, 0.167, 12.844], [3.034, 1.722, 9.581], [5.408, 4.831, 9.811], [9.845, 6.291, 11.364], [3.003, 5.303, 5.319], [2.064, 6.485, 7.482], [9.324, 1.226, 11.825], [3.282, 10.256, 15.474], [3.551, 3.233, 9.832], [5.41, 2.774, 12.58], [3.913, 1.186, 6.592], [8.297, 6.482, 11.049], [6.811, 4.086, 9.741], [1.29, 1.524, 14.545], [1.603, 6.212, 12.406], [9.46, 9.825, 6.373], [7.847, 5.003, 10.549], [7.665, 1.368, 8.205], [1.809, 9.397, 6.115], [8.079, 7.639, 9.913], [6.841, 5.403, 7.097], [6.835, 9.361, 8.124], [10.212, 0.292, 12.759], [0.452, 2.985, 10.347], [6.793, 7.977, 8.979], [0.389, 10.054, 5.589], [3.007, 0.001, 5.882], [10.502, 0.581, 14.385], [3.948, 2.685, 5.873], [3.901, 4.711, 9.259], [1.074, 7.456, 8.318], [0.328, 6.162, 5.552], [9.141, 1.09, 8.879], [9.542, 6.713, 6.43], [9.134, 1.323, 14.835], [3.537, 4.511, 7.646], [3.808, 8.598, 11.473], [3.766, 0.468, 10.223], [0.944, 4.532, 10.329], [3.166, 1.264, 8.037], [1.465, 8.93, 7.677], [10.03, 2.698, 11.678], [5.839, 0.253, 11.545], [2.218, 7.992, 5.353], [8.091, 7.871, 16.841], [6.277, 1.814, 11.708], [8.254, 5.712, 6.317], [1.594, 1.844, 10.31], [6.946, 0.243, 7.254], [7.659, 1.718, 14.31], [9.846, 9.234, 24.228], [2.842, 2.737, 22.66], [8.091, 5.141, 24.655], [8.094, 1.327, 23.14], [9.84, 2.739, 22.657], [4.593, 1.327, 23.143], [6.583, 6.33, 17.06], [2.982, 7.251, 18.281], [2.842, 7.985, 22.643], [1.094, 10.379, 24.66], [8.516, 8.802, 19.79], [8.097, 10.383, 24.661], [9.844, 5.458, 22.84], [6.344, 9.236, 24.232], [6.342, 10.712, 22.851], [1.095, 6.572, 23.123], [6.314, 1.966, 19.219], [10.045, 6.368, 18.662], [4.59, 10.382, 24.666], [2.346, 4.31, 17.618], [9.849, 7.985, 22.64], [2.844, 3.99, 24.241], [6.343, 3.994, 24.236], [8.092, 2.697, 24.612], [2.776, 2.98, 20.552], [9.842, 3.991, 24.239], [9.845, 10.712, 22.844], [0.954, 3.781, 19.954], [8.002, 10.678, 19.383], [3.58, 9.062, 17.098], [4.595, 2.695, 24.616], [8.286, 3.994, 20.836], [6.518, 7.886, 20.489], [1.094, 1.326, 23.139], [9.824, 2.534, 20.494], [2.894, 1.678, 18.99], [1.094, 7.936, 24.599], [9.891, 7.352, 20.372], [1.094, 5.135, 24.656], [1.362, 10.651, 19.354], [2.632, 4.985, 14.713], [4.334, 1.625, 21.104], [6.344, 5.458, 22.835], [8.097, 7.943, 24.594], [6.339, 2.738, 22.656], [2.846, 5.455, 22.842], [2.788, 7.678, 20.298], [8.094, 6.576, 23.121], [9.581, 6.755, 14.296], [4.595, 5.139, 24.657], [8.037, 6.632, 21.03], [2.843, 9.234, 24.231], [7.701, 8.684, 14.3], [3.0, 5.912, 16.621], [1.089, 2.692, 24.613], [0.866, 6.11, 16.276], [2.805, 7.766, 15.699], [4.259, 2.764, 15.791], [6.346, 7.988, 22.642], [4.413, 4.165, 20.189], [3.349, 9.554, 19.643], [0.853, 8.796, 19.891], [4.6, 7.066, 20.984], [1.188, 1.479, 21.028], [4.597, 7.942, 24.594], [4.78, 6.287, 12.268], [4.727, 0.598, 19.488], [2.844, 10.71, 22.847], [8.208, 1.348, 21.028], [1.219, 6.58, 21.007], [4.594, 6.574, 23.122], [6.98, 9.408, 16.022], [1.711, 10.0, 17.492], [6.314, 2.414, 16.88], [4.634, 10.912, 17.47], [0.266, 9.612, 14.989], [9.227, 3.174, 18.625], [10.221, 3.993, 15.518], [10.403, 8.124, 16.896], [6.165, 6.909, 18.884], [7.82, 1.556, 12.576], [6.618, 0.664, 14.92], [4.902, 5.536, 16.29], [9.964, 0.733, 19.257], [2.37, 9.001, 13.755], [7.217, 3.185, 14.725], [6.452, 4.005, 20.269], [0.614, 5.215, 14.262], [5.18, 4.676, 13.94], [5.452, 8.305, 16.6], [2.636, 1.65, 16.335], [0.885, 2.178, 17.266], [0.241, 4.226, 17.794], [6.809, 4.504, 18.042], [6.168, 9.804, 19.991], [7.649, 10.72, 17.412]]}, "run_times": ["melt and quench of 2 cells with the learned potential PET-MAD, 64 runs (168 atoms): 1,933 to 6,230 s each on 4 vCPUs (AMD EPYC, Intel Xeon).", "r²SCAN relaxation, 128 runs (168 atoms): 371 to 2,107 s each on 16 vCPUs (AMD EPYC, Intel Xeon).", "HSE06 single point, 4 runs (168 atoms): 621 to 896 s each on 16 vCPUs (AMD EPYC, Intel Xeon)."]}